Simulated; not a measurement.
{"formula": "Ag2CdO4", "space_group": "I4_1/a", "property": "point defect", "of": {"defect": "Ag vacancy"}, "method": {"name": "HSE06 supercell at one k-point, with the atoms held where r²SCAN left them after a search in PBEsol, and corrected for its size", "program": "VASP 6.6.1, with our DFT code for the band gap and the permittivities, and pydefect 0.10.1 for the correction", "known_error": "This sort of defect wasn't checked systematically, but donors' levels deeper than 0.1 eV were 0.3 eV from measured ones on average, and anion vacancies' 0.5 eV."}, "notes": ["Charges from +3 to −3 were calculated, in a supercell of 70 atoms whose images lie 10.0 Å apart. There, at one mean-value k-point, away from Γ, VASP relaxed 51 defect structures with PBEsol, and then, with r²SCAN, the best at each charge that the defect held. A relaxation stops, often at its first step in the second functional, once it is predicted to gain under 4 meV more in the first or 8 meV in the second, and that gain is counted. One that runs out of steps may have up to 50 meV left. The size correction (after Kumagai and Oba) uses a static permittivity of 11.9 to 16.8 by axis.", "VASP then ran HSE06 on six of the defect's structures and on the perfect cell, with the atoms held. Those are the states that were stable in r²SCAN or might become so, and the hybrid hasn't tested any other charge. The valence-band top is the perfect cell's highest level, moved by r²SCAN's step from its k-point to the true top, and the gap of 2.2 eV is HSE06's by our DFT code.", "Only the nearest neighbours are listed, so longer bonds may be left out.", "The remaining notes are on the crystal's structure and ground state.", "The gap of an oxide of Zn, Cd, In or tetravalent Sn in r²SCAN is often half the real one."], "caution": "Some of these results are doubtful; see the notes after them.", "values": {"host_band_gap_eV": 2.15, "stable_charges": null, "transition_levels": [{"charges": "+3/+2", "above_valence_band_eV": 0.21, "below_conduction_band_eV": 1.94}, {"charges": "+2/0", "above_valence_band_eV": null, "below_conduction_band_eV": null}, {"charges": "0/-1", "above_valence_band_eV": 2.04, "below_conduction_band_eV": 0.11}]}, "structure": {"origin_choice": 2, "cell": {"a": 5.874, "c": 10.033}, "sites": [["Ag", "8c", 0, 0, 0], ["Cd", "4b", 0, 0.25, 0.625], ["O", "16f", 0.1541, 0.0503, 0.8245]], "relaxed_in": "r²SCAN", "starting_structure": "a guess, made by putting other elements into another crystal's structure, and relaxing or resizing it with learned potentials"}, "ground_state": {"method": "r²SCAN", "program": "our DFT code", "energy_above_hull_meV_per_atom": 0, "magnetic_order": "none"}, "notes_on_the_results": {"notes": ["At a charge of +1 it was run only without spin, between two states that have spin. So a lower state there may have been missed, and the level that skips it isn't settled.", "As the Fermi level rises through the gap, the defect's charge seems to go from +3 to +2, then 0, then −1. (+3/+2) lies 0.21 eV above the valence-band top and 1.94 eV below the conduction-band bottom. (+2/0) isn't settled, and came out 1.17 eV above the valence-band top and 0.99 eV below the conduction-band bottom. It takes more than one electron at once, but there the charge +1 lies 0.10 eV higher, so near that a negative U isn't shown. (0/−1) lies 2.04 eV above the valence-band top and 0.11 eV below the conduction-band bottom.", "Counting from the valence-band top, the study from r²SCAN's energies, in the same gap, has (+3/+2) at 0.50 eV; (+2/+1) at 1.39 eV; (+1/0) at 1.52 eV; (0/−1) at 1.64 eV.", "At a charge of −1, one O atom nearby moves 1.2 Å towards the site, and then has 1 O at 1.43 Å. At a charge of 0, with one unpaired electron and 67% of the atoms' spin on one Ag and one O, one O atom nearby moves 2.2 Å, into the empty site, and then has 2 O at 1.43 to 1.48 Å. At a charge of +2, with one unpaired electron and 83% of the atoms' spin on four O, one O atom nearby moves 1.1 Å, and then has 1 O at 1.37 Å, while 3 other O atoms move 0.6 to 1.1 Å, and 4 atoms have between them formed 2 O–O bonds of 1.37 Å. At a charge of +3, one O atom nearby moves 1.1 Å towards the site, and then has 1 O at 1.32 Å, while 3 other O atoms move 0.8 to 1.1 Å towards the site, and 4 atoms have between them formed 2 O–O bonds of 1.32 Å.", "At a charge of 0, HSE06 leaves a force of 1.4 eV/Å, net of any in the perfect cell, on an atom, so that state might gain up to some tenths of an eV by relaxing.", "At a charge of −1 or above, the vacancy's holes can bond the anions around it in many ways. So further starting structures brought those anions together, or moved one towards the empty site. The most promising new structures, if any, were also relaxed in r²SCAN, and count where it finds them clearly lower. A still lower one isn't ruled out. That near the valence-band top, and at so high a charge, (+3/+2) may not lie in the gap at all, given the error of the correction for the cell's size.", "The level (0/−1) lies so near the conduction-band bottom that the charge −1 may not be stable."]}, "run_times": {"this_property": ["Our DFT code, r²SCAN single point (14 atoms, 4×4×4 k-mesh): 5 s on 4 vCPUs (AMD EPYC).", "Our DFT code, HSE06 single point with band energies (14 atoms, 5×5×5 k-mesh, bands at 2 k-points): 81 s on 16 vCPUs (AMD EPYC).", "Our DFT code, r²SCAN single point with band energies (14 atoms, 5×5×5 k-mesh, bands at 4 k-points): 9 s on 4 vCPUs (AMD EPYC).", "Our DFT code, r²SCAN DFPT Γ-point phonons, permittivity and Born charges with their ground state (14 atoms, 128 k-points, further k-points of its own for the field's response): 59 s on 16 vCPUs (AMD EPYC).", "pydefect, finite-size charge corrections, 64 runs: 2 to 4 s each on 4 vCPUs, summing to 2.6 min.", "Its runs, timed or not, include those on the perfect crystal, and the semilocal search for the defect's structures."]}}